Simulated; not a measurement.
{"formula": "Na3LaU2Te6", "space_group": "C2/m", "property": "refractive index and optical absorption", "method": {"name": "r²SCAN+rVV10 by independent particles, moved to HSE06's gap, without excitons, local fields, phonons or spin–orbit coupling", "program": "dft", "known_error": "We have no test on magnets, and in our tests on 54 other crystals with direct gaps over 1.2 eV, it missed the refractive index measured below the gap by 3% on average."}, "notes": ["Spin–orbit coupling, which is left out, splits a partly filled f shell, and may change the gap and this spectrum markedly.", "The onsets share the error of HSE06's gap. We have no test on such magnets, and in our tests on four magnetic dioxides of actinides HSE06 missed the measured gap by 0.3 eV on average.", "The remaining notes are on the crystal's structure and ground state.", "A partly filled 5f shell has several states in r²SCAN, and a calculation can end in one that is up to 0.1 eV per atom above the lowest, with another gap and another ranking of the magnetic orders.", "The ground state's moments on uranium are the spins alone, without the orbital moments that spin–orbit coupling brings. The real moments on uranium, and their order, may be quite different, or they may vanish.", "The ground state's band edges weren't searched for again with spin–orbit coupling, so its gap with that may be too wide. The ground state's two gaps alone don't show whether spin–orbit coupling has inverted the bands.", "With moments on an open 5f shell, the gap in r²SCAN+rVV10 was typically one to two thirds of HSE06's in our tests, both without spin–orbit coupling, which may narrow them.", "With spin–orbit coupling a gap in r²SCAN+rVV10 is usually too narrow, unless the bands are inverted, so it needn't be nearer the real one than the gap without.", "r²SCAN+rVV10 can choose the wrong magnetic order, or give one to a crystal that really has none."], "structure": {"cell": {"a": 7.889, "b": 13.665, "c": 7.876, "beta": 109.52}, "sites": [["Na", "2a", 0, 0, 0], ["Na", "4g", 0, 0.3346, 0], ["La", "2d", 0, 0.5, 0.5], ["U", "4h", 0, 0.1669, 0.5], ["Te", "4i", 0.2438, 0, 0.7443], ["Te", "8j", 0.2497, 0.1687, 0.2557]], "relaxed_in": "r²SCAN+rVV10", "starting_structure": "a calculated one from the Alexandria database"}, "values": {"refractive_index_at_long_wavelengths": 2.73, "electronic_permittivity": 7.47, "refractive_index_at_589_nm": 2.53, "refractive_index_at_589_nm_by_polarisation": {"at 37° from a": 2.51, "at 39° from b": 2.57, "at 35° from c": 2.59}, "birefringence_at_long_wavelengths": 0.435, "birefringence_at_589_nm": 0.08, "abbe_number": null, "onset_of_direct_absorption_at_1_per_μm_eV": 1.28, "onset_above_band_gap_eV": 0.03, "onset_of_direct_absorption_at_10_per_μm_eV": 1.54, "direct_absorption_at_589_nm_per_μm": 14, "efficiency_of_an_ideal_solar_cell_0.5_μm_thick_by_direct_absorption_percent": 31.8}, "ground_state": {"method": "r²SCAN+rVV10", "program": "dft", "energy_above_hull_meV_per_atom": 0, "magnetic_order": "antiferromagnetic"}, "notes_on_the_results": {"notes": ["Every transition is moved up by 0.76 eV, which makes the least direct gap 1.27 eV, as in HSE06. That is also its band gap, to within 0.02 eV.", "The transition across r²SCAN+rVV10's least direct gap is weak: its Kane energy 2|p|²/m is 0.25 eV, as a mean over polarisations. That is summed over the 2 transitions within about 0.03 eV of the lowest. The first transition at that point whose mean Kane energy is 1 eV or more lies 2.05 eV higher.", "Some polarisation reaches 1 per μm at 1.27 eV, and at 1.39 eV all of them do, a spread of 0.13 eV. The first polarisation lies at 30° from a and the last nearly perpendicular to the ab plane, 81° apart.", "Up to 8 eV, the mean ε₂, smoothed by 0.1 eV, has peaks of 4.1 at 1.7 eV, 8.1 at 3.7 eV and 11 at 6.4 eV.", "Light of 589 nm lies above the direct gap, so the index there is the real part of a complex one, which we haven't tested and which can change fast with the wavelength. The mean index doesn't rise from 656 nm to 486, where it is 2.60 and 2.58, so it has no Abbe number.", "Sunlight (AM1.5G) offers 37.4 mA/cm² above the band gap of 1.25 eV, of which a film 500 nm thick on a mirror, with no reflection at its front, absorbs 36.2. With only the radiative loss of a perfect absorber with that gap, a film's efficiency would be 31.8%. That is as uncertain as the absorption near the edge.", "The shift exceeds the gap that it corrects, so the strength of the absorption near the edge is uncertain. Where that absorption is strong, the index is uncertain too, even at long wavelengths. In a magnet one shift for all transitions is crude, and those within an ion's own shell, which colour many such crystals, are missing. With uranium, spin–orbit coupling could lower the edge by anything from almost nothing to about 1.2 eV, and no value from this spectrum is corrected for that. If p, d or f levels of uranium and Te form a band edge, spin–orbit coupling mixes them, which can brighten a weak or forbidden transition, though not one that parity forbids, and can shrink the spread between polarisations. r²SCAN+rVV10 misplaces the f levels of La and uranium, so the transitions from or to them are unreliable."]}, "run_times": {"this_property": ["HSE06 single point with band energies, with its SCF unconverged, 2 runs (24 atoms, 12 k-points, bands at 6 k-points, spin-polarised): 3.9 to 4.5 min each on 32 vCPUs.", "PBEsol+U single point, with its SCF unconverged (24 atoms, 4 k-points, spin-polarised): 15 min on 4 vCPUs (Intel Xeon).", "PBEsol+U single point (24 atoms, 4 k-points, spin-polarised): 7.3 min on 16 vCPUs (Intel Xeon).", "PBEsol+U single point (24 atoms, 4 k-points, spin-polarised): 31 s on 4 vCPUs (Intel Xeon).", "PBEsol+U search for the lowest filling of the orbitals (24 atoms, 4 k-points, spin-polarised, light settings): 19 min on 4 vCPUs (Intel Xeon).", "HSE06 single point with band energies (24 atoms, 12 k-points, bands at 6 k-points, spin-polarised): 39 min on 32 vCPUs (Intel Xeon).", "r²SCAN+rVV10 single point with independent-particle optics, with its SCF unconverged, 2 runs (24 atoms, 64 k-points, spin-polarised): 22 min (1 k-point for the optics, 112 empty bands) and 26 min (209 empty bands) on 16 vCPUs (Intel Xeon).", "r²SCAN+rVV10 single point with independent-particle optics, 2 runs (24 atoms, 64 k-points, spin-polarised): 36 min (1 k-point for the optics, 112 empty bands) and 2.4 h (209 empty bands, k·p interpolation between the k-points) on 32 vCPUs (Intel Xeon).", "Together these used 138 vCPU-hours."]}}